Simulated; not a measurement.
{"formula": "Na3SrEu2Bi3", "space_group": "Amm2", "property": "electric field gradients and quadrupole couplings", "method": {"name": "r²SCAN+rVV10", "program": "dft", "known_error": "In our tests on 74 crystals, none a known magnet or with a U, 83 quadrupole couplings lay typically 10% from the measured ones, but small ones can be far off, and in four salts with nearly degenerate d orbitals Fe's Mössbauer splittings were mostly 1.6 to 3 times too large."}, "notes": ["The gradients are for atoms at rest. Vzz is the tensor's principal value of largest size. A coupling is the size of eQVzz/h, for the isotope's tabulated quadrupole moment Q (Stone, IAEA, INDC(NDS)-0833, 2021, and for Bi arXiv:2503.19488). A site's number counts its element's sites in the structure's order. The gradients are calculated with harder PAW data than usual, which can change the gradients at elements other than Bi by about a tenth.", "Spin–orbit coupling is left out, which can move the gradients at and beside Eu and Bi. In our tests it moved some heavy elements' by next to nothing, and Bi's in Bi₂Se₃ by over half.", "We haven't compared a gradient at Eu with measurement, so the known error doesn't cover it.", "The gradients are those of the magnetic state, whose order, uneven filling of the orbitals or slight distortion can give a site a gradient or an asymmetry that the structure's symmetry forbids. Where it makes a site's atoms differ, the largest is given. An NQR line leaves out the hyperfine field of that order, which would split it.", "The remaining notes are on the crystal's structure and ground state.", "r²SCAN can make the volume of a compound of divalent Eu 5% too small.", "r²SCAN puts europium's filled 4f states too high, so the real gap may be much wider than r²SCAN's.", "The ground state's two gaps alone don't show whether spin–orbit coupling has inverted the bands.", "With spin–orbit coupling a gap in r²SCAN+rVV10 is usually too narrow, unless the bands are inverted, so it needn't be nearer the real one than the gap without.", "r²SCAN+rVV10 can choose the wrong magnetic order, or give one to a crystal that really has none."], "caution": "Some of these results are doubtful; see the notes after them.", "structure": {"cell": {"a": 4.893, "b": 14.349, "c": 8.219}, "sites": [["Na", "2a", 0, 0, 0], ["Na", "4d", 0, 0.1205, 0.3627], ["Sr", "2b", 0.5, 0, 0.6634], ["Eu", "4e", 0.5, 0.2091, 0.0348], ["Bi", "2b", 0.5, 0, 0.238], ["Bi", "4d", 0, 0.1687, 0.7439]], "relaxed_in": "r²SCAN+rVV10", "starting_structure": "a calculated one from the Open Quantum Materials Database"}, "values": {"sites": {"Na1": {"Vzz_1e21_V_per_m2": -0.23, "asymmetry": 0.86, "isotope": "23Na", "quadrupole_coupling_size_MHz": 0.576, "highest_NQR_line_MHz": 0.321}, "Na2": {"Vzz_1e21_V_per_m2": -0.35, "asymmetry": 0.55, "isotope": "23Na", "quadrupole_coupling_size_MHz": 0.891, "highest_NQR_line_MHz": 0.468}, "Sr": {"Vzz_1e21_V_per_m2": 4.32, "asymmetry": 0.22, "isotope": "87Sr", "quadrupole_coupling_size_MHz": 31.9, "highest_NQR_line_MHz": 5.29}, "Eu": {"Vzz_1e21_V_per_m2": 9.26, "asymmetry": 0.05, "isotope": "151Eu", "quadrupole_coupling_size_MHz": 202, "highest_NQR_line_MHz": 60.6}, "Bi1": {"Vzz_1e21_V_per_m2": -18.7, "asymmetry": 0.21, "Vzz_axis": "along a", "isotope": "209Bi", "quadrupole_coupling_size_MHz": 191, "highest_NQR_line_MHz": 31.8}, "Bi2": {"Vzz_1e21_V_per_m2": 2.4, "asymmetry": 0.87, "Vzz_axis": "towards a neighbouring Na", "isotope": "209Bi", "quadrupole_coupling_size_MHz": 24.5, "highest_NQR_line_MHz": 3.83}}}, "ground_state": {"method": "r²SCAN+rVV10", "program": "dft", "energy_above_hull_meV_per_atom": 2, "magnetic_order": "antiferromagnetic"}, "notes_on_the_results": {"notes": ["By Löwdin's projections, Bi1's p orbital along the axis of Vzz holds 1.53 electrons, and the two across it 1.42 each on average; Bi2's p orbital along the axis of Vzz holds 1.40 electrons, and the two across it 1.38 each on average. These counts move charge from anions to cations, so they compare only between sites with like neighbours, and to about 0.03 electron. In our tests an imbalance of under 0.2 electron followed the gradient poorly.", "Where the asymmetry is near 1, Vzz's sign and axis say little."]}, "run_times": {"this_property": ["r²SCAN+rVV10 single point with electric field gradients (18 atoms, 160 k-points, spin-polarised, 800 eV cutoff): 7.6 min on 16 vCPUs (Intel Xeon).", "r²SCAN+rVV10 single point (18 atoms, 160 k-points, spin-polarised): 2.1 min on 16 vCPUs (Intel Xeon).", "Together these used 2.6 vCPU-hours."]}}